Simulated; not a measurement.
{"material": "Cu on H-terminated diamond(001)", "family": "contacts to diamond", "design": {"semiconductor": "diamond", "face": "(001)", "contact": "Cu", "termination": "H"}, "name": "Cu on H-terminated diamond(001)", "semiconductor": "diamond", "semiconductor_face": "(001)", "contact": "Cu", "contact_structure": "fcc", "contact_space_group": "Fm-3m", "spin": "none, so any magnetic order is left out", "terminating_element": "H", "segregated_element": null, "method": "Periodic cells of alternating semiconductor and contact, each with two interfaces and its own orientation of the contact, which takes the strain. The learned potential PET-MAD chose each cell's endings and arrangement. Our DFT code then relaxed all but the semiconductor's middle in r²SCAN (PAW, 480 eV). A barrier joins r²SCAN's Fermi level to the bulk's HSE06 band edges through the electrostatic potential in that middle, with spin–orbit coupling in the valence edge. It and the interface energy are means of the cell's two interfaces. The interface energy is against the bulk semiconductor and the strained contact, whose strain energy is the learned potential's, at the chemical potentials given, which are in the middle of any range that is left free, and against the pure element for any added atoms. That with no reservoir has each cell at the potentials that favour it least, of those that the two crystals allow. A relaxation has settled once its forces are under 0.12 eV/Å and the next step promises under 0.03 eV, or once they are under 0.35 eV/Å and two steps have gained under 0.03 eV.", "check_against_measurements": {"summary": "This method failed its comparison with measurements on such contacts. Against published hole barriers of 38 contacts on bare or terminated diamond, it was 0.62 eV off (root mean square), and 0.31 eV too high on average. The difference between two contacts or terminations was 0.66 eV off, which ties with the 0.67 eV of predicting none. Compounds and interface energies are unchecked. That comparison came before terminated faces were made to keep their order, and a rerun of most of those cases was no better. The calculated gap is 5.30 eV, against a measured 5.47 (as quoted by Baumann and Nemanich, Journal of Applied Physics 83, 2072, 1998). So these values are this method's, and aren't known to be a real contact's.", "properties": {}}, "notes": ["with one cell, the barrier is that of the arrangement found, and another search could give a different one", "every interface is clean and at 0 K; the search lets the outer 3 to 4 Å of each crystal mix, which for a reactive metal can take up most or all of the contact, as that may be only 11 Å thick", "the search is short and can miss the lowest arrangement, and the barriers have no image lowering or band bending", "the k-mesh is shifted to leave out the zone's centre, so states at a band's very edge aren't sampled; a negative barrier means that the Fermi level lies in the band, and its size is rough", "VASP supplied the band edges' small steps from the k-mesh to the true extrema, and the spin–orbit shift", "each face has one terminating atom for each of its outer atoms, and the search favoured arrangements that keep that layer on it under the contact"], "caution": "Some of these results are doubtful; see the notes after them.", "electron_barrier_eV": 4.73, "hole_barrier_eV": 0.57, "hse06_band_gap_eV": 5.3, "interface_energy_J_per_m2": 1.77, "interface_energy_with_no_reservoir_J_per_m2": 1.77, "values_are": "means over the cells", "cells_without_a_result": 0, "barrier_standard_error_eV": 0.14, "barrier_standard_error_is": "from the 0.14 eV by which such a contact's cells usually scatter", "chemical_potentials_against_the_elements_eV": {"C": 0.0, "Cu": 0.0}, "cells": [{"contact_face": "(100)", "contact_strains_percent": [-0.4, -0.4], "area_angstrom2": 25.4, "formula": "C88H8Cu32", "electron_barrier_eV": 4.73, "hole_barrier_eV": 0.57, "interface_energy_J_per_m2": 1.77, "k_mesh": [6, 6, 1], "largest_force_eV_per_angstrom": 0.167, "relaxation_settled": true, "thickest_mixed_layer_angstrom": 0.0, "contact_atoms": 32, "contact_atoms_over_3.6_angstrom_from_the_semiconductors": 24, "structure_from_the_learned_potential": {"lattice_angstrom": [[5.035, 0.0, 0.0], [0.0, 5.035, 0.0], [-2.511, 1.258, 37.81]], "species": ["Cu", "Cu", "Cu", "Cu", "Cu", "Cu", "Cu", "Cu", "H", "H", "H", "H", "C", "C", "C", "C", "C", "C", "C", "C", "C", "C", "C", "C", "C", "C", "C", "C", "C", "C", "C", "C", "C", "C", "C", "C", "C", "C", "C", "C", "C", "C", "C", "C", "C", "C", "C", "C", "C", "C", "C", "C", "C", "C", "C", "C", "C", "C", "C", "C", "C", "C", "C", "C", "C", "C", "C", "C", "C", "C", "C", "C", "C", "C", "C", "C", "C", "C", "C", "C", "C", "C", "C", "C", "C", "C", "C", "C", "C", "C", "C", "C", "C", "C", "C", "C", "C", "C", "C", "C", "H", "H", "H", "H", "Cu", "Cu", "Cu", "Cu", "Cu", "Cu", "Cu", "Cu", "Cu", "Cu", "Cu", "Cu", "Cu", "Cu", "Cu", "Cu", "Cu", "Cu", "Cu", "Cu", "Cu", "Cu", "Cu", "Cu"], "cartesian_positions_angstrom": [[3.759, 0.001, -14.837], [1.241, 0.001, -14.837], [3.759, 2.519, -14.834], [1.241, 2.519, -14.834], [2.502, 3.782, -13.088], [5.02, 3.782, -13.088], [5.019, 1.259, -13.089], [2.501, 1.259, -13.089], [5.031, 1.277, -10.718], [2.527, 1.272, -10.727], [5.041, 3.754, -10.73], [2.518, 3.754, -10.731], [5.034, 1.714, -9.708], [0.004, 3.325, -9.716], [2.52, 1.712, -9.718], [2.523, 3.324, -9.718], [3.78, 3.683, -8.908], [3.774, 1.356, -8.905], [1.264, 3.682, -8.908], [1.262, 1.358, -8.907], [1.262, -0.0, -8.098], [3.779, 5.035, -8.097], [3.776, 2.524, -7.914], [1.258, 2.52, -7.914], [2.52, 5.04, -7.168], [5.038, 5.038, -7.167], [2.517, 2.522, -7.066], [5.035, 2.521, -7.067], [5.035, 3.791, -6.227], [2.518, 3.794, -6.23], [0.002, 1.25, -6.229], [2.519, 1.25, -6.232], [3.777, 1.244, -5.34], [1.26, 3.791, -5.339], [3.776, 3.795, -5.338], [1.262, 1.248, -5.34], [3.777, 2.52, -4.456], [1.258, 2.519, -4.453], [1.259, 5.038, -4.446], [3.777, 5.037, -4.442], [2.518, 2.518, -3.561], [2.518, 0.0, -3.561], [0.0, 2.518, -3.561], [0.0, 0.0, -3.561], [2.518, 3.777, -2.67], [2.518, 1.259, -2.67], [0.0, 3.777, -2.67], [0.0, 1.259, -2.67], [3.777, 1.259, -1.78], [3.777, 3.777, -1.78], [1.259, 1.259, -1.78], [1.259, 3.777, -1.78], [3.777, 2.518, -0.89], [3.777, 5.036, -0.89], [1.259, 2.518, -0.89], [1.259, 5.036, -0.89], [0.0, 0.0, 0.0], [0.0, 2.518, 0.0], [2.518, 0.0, 0.0], [2.518, 2.518, 0.0], [0.0, 1.259, 0.89], [0.0, 3.777, 0.89], [2.518, 1.259, 0.89], [2.518, 3.777, 0.89], [1.259, 3.777, 1.78], [1.259, 1.259, 1.78], [3.777, 3.777, 1.78], [3.777, 1.259, 1.78], [1.259, 0.0, 2.67], [1.259, 2.518, 2.67], [3.777, 0.0, 2.67], [3.777, 2.518, 2.67], [2.518, 2.518, 3.561], [2.518, 0.0, 3.561], [5.036, 2.518, 3.561], [5.036, 0.0, 3.561], [2.519, 3.79, 4.449], [2.52, 1.246, 4.447], [5.035, 1.243, 4.452], [5.036, 3.792, 4.451], [3.775, 1.24, 5.338], [1.262, 1.24, 5.334], [1.26, 3.78, 5.339], [3.776, 3.785, 5.338], [1.261, 2.508, 6.18], [3.776, 2.512, 6.179], [1.265, 5.03, 6.28], [3.78, -0.005, 6.282], [5.037, 2.508, 7.03], [2.518, 2.509, 7.033], [2.522, -0.007, 7.215], [5.039, 5.033, 7.209], [5.041, 3.678, 8.016], [2.525, 3.673, 8.024], [2.526, 1.348, 8.027], [5.044, 1.347, 8.023], [3.788, 1.701, 8.828], [1.265, 1.708, 8.825], [1.263, 3.318, 8.828], [3.786, 3.314, 8.829], [3.789, 1.262, 9.837], [1.267, 3.755, 9.837], [1.272, 1.273, 9.835], [3.788, 3.751, 9.838], [3.763, 1.259, 12.211], [1.246, 1.259, 12.211], [1.246, 3.783, 12.211], [3.764, 3.783, 12.211], [5.022, 2.52, 13.957], [2.504, 2.52, 13.957], [2.504, 0.002, 13.96], [5.022, 0.002, 13.96], [3.764, 3.778, 15.77], [3.764, 1.261, 15.77], [1.246, 3.778, 15.77], [1.246, 1.261, 15.77], [2.505, 2.519, 17.57], [2.505, 0.002, 17.57], [5.023, 2.519, 17.57], [5.023, 0.002, 17.57], [1.247, 1.26, 19.364], [1.247, 3.778, 19.364], [3.765, 1.26, 19.364], [3.765, 3.778, 19.364], [5.025, 0.001, 21.163], [5.025, 2.519, 21.163], [2.507, 0.001, 21.163], [2.507, 2.519, 21.163]]}, "structure_relaxed_in_r2scan": {"lattice_angstrom": [[5.035, 0.0, 0.0], [0.0, 5.035, 0.0], [-2.514, 1.257, 37.893]], "species": ["Cu", "Cu", "Cu", "Cu", "Cu", "Cu", "Cu", "Cu", "H", "H", "H", "H", "C", "C", "C", "C", "C", "C", "C", "C", "C", "C", "C", "C", "C", "C", "C", "C", "C", "C", "C", "C", "C", "C", "C", "C", "C", "C", "C", "C", "C", "C", "C", "C", "C", "C", "C", "C", "C", "C", "C", "C", "C", "C", "C", "C", "C", "C", "C", "C", "C", "C", "C", "C", "C", "C", "C", "C", "C", "C", "C", "C", "C", "C", "C", "C", "C", "C", "C", "C", "C", "C", "C", "C", "C", "C", "C", "C", "C", "C", "C", "C", "C", "C", "C", "C", "C", "C", "C", "C", "H", "H", "H", "H", "Cu", "Cu", "Cu", "Cu", "Cu", "Cu", "Cu", "Cu", "Cu", "Cu", "Cu", "Cu", "Cu", "Cu", "Cu", "Cu", "Cu", "Cu", "Cu", "Cu", "Cu", "Cu", "Cu", "Cu"], "cartesian_positions_angstrom": [[3.762, 0.002, -14.901], [1.244, 0.002, -14.901], [3.762, 2.52, -14.899], [1.244, 2.52, -14.899], [2.503, 3.781, -13.157], [5.021, 3.781, -13.157], [5.02, 1.259, -13.158], [2.503, 1.258, -13.158], [5.034, 1.29, -10.732], [2.514, 1.288, -10.739], [5.035, 3.758, -10.738], [2.518, 3.754, -10.737], [5.033, 1.714, -9.716], [-0.001, 3.332, -9.723], [2.515, 1.712, -9.723], [2.517, 3.33, -9.721], [3.776, 3.69, -8.915], [3.772, 1.351, -8.912], [1.258, 3.691, -8.914], [1.258, 1.351, -8.913], [1.257, 0.003, -8.105], [3.776, 5.038, -8.105], [3.776, 2.521, -7.919], [1.257, 2.522, -7.92], [2.517, 5.04, -7.179], [5.034, 5.039, -7.178], [2.517, 2.521, -7.069], [5.035, 2.522, -7.067], [5.035, 3.795, -6.23], [2.518, 3.795, -6.233], [-0.001, 1.248, -6.23], [2.516, 1.248, -6.231], [3.774, 1.244, -5.342], [1.26, 3.794, -5.342], [3.776, 3.794, -5.341], [1.258, 1.244, -5.34], [3.777, 2.519, -4.457], [1.259, 2.52, -4.457], [1.259, 5.036, -4.444], [3.777, 5.038, -4.445], [2.518, 2.518, -3.561], [2.518, 0.0, -3.561], [0.0, 2.518, -3.561], [0.0, 0.0, -3.561], [2.518, 3.777, -2.67], [2.518, 1.259, -2.67], [0.0, 3.777, -2.67], [0.0, 1.259, -2.67], [3.777, 1.259, -1.78], [3.777, 3.777, -1.78], [1.259, 1.259, -1.78], [1.259, 3.777, -1.78], [3.777, 2.518, -0.89], [3.777, 5.036, -0.89], [1.259, 2.518, -0.89], [1.259, 5.036, -0.89], [0.0, 0.0, 0.0], [0.0, 2.518, 0.0], [2.518, 0.0, 0.0], [2.518, 2.518, 0.0], [0.0, 1.259, 0.89], [0.0, 3.777, 0.89], [2.518, 1.259, 0.89], [2.518, 3.777, 0.89], [1.259, 3.777, 1.78], [1.259, 1.259, 1.78], [3.777, 3.777, 1.78], [3.777, 1.259, 1.78], [1.259, 0.0, 2.67], [1.259, 2.518, 2.67], [3.777, 0.0, 2.67], [3.777, 2.518, 2.67], [2.518, 2.518, 3.561], [2.518, 0.0, 3.561], [5.036, 2.518, 3.561], [5.036, 0.0, 3.561], [2.515, 3.79, 4.451], [2.517, 1.245, 4.452], [5.031, 1.245, 4.451], [5.032, 3.79, 4.45], [3.775, 1.242, 5.345], [1.256, 1.244, 5.339], [1.256, 3.788, 5.339], [3.774, 3.788, 5.34], [1.256, 2.516, 6.177], [3.774, 2.517, 6.179], [1.253, 5.033, 6.284], [3.77, -0.005, 6.29], [5.034, 2.515, 7.03], [2.515, 2.514, 7.029], [2.51, -0.004, 7.212], [5.032, 5.033, 7.213], [5.031, 3.686, 8.022], [2.515, 3.686, 8.021], [2.516, 1.342, 8.02], [5.032, 1.344, 8.022], [3.773, 1.706, 8.829], [1.258, 1.706, 8.825], [1.255, 3.325, 8.825], [3.773, 3.323, 8.827], [3.774, 1.28, 9.845], [1.254, 3.75, 9.841], [1.256, 1.28, 9.841], [3.773, 3.749, 9.842], [3.764, 1.258, 12.254], [1.247, 1.258, 12.254], [1.247, 3.78, 12.254], [3.764, 3.78, 12.254], [5.023, 2.519, 13.994], [2.506, 2.519, 13.994], [2.506, 0.001, 13.996], [5.023, 0.001, 13.996], [3.765, 3.778, 15.797], [3.765, 1.26, 15.797], [1.247, 3.778, 15.797], [1.247, 1.26, 15.797], [2.506, 2.519, 17.601], [2.506, 0.001, 17.601], [5.024, 2.519, 17.601], [5.024, 0.001, 17.601], [1.247, 1.26, 19.385], [1.247, 3.777, 19.385], [3.765, 1.26, 19.385], [3.765, 3.777, 19.385], [5.024, 0.001, 21.19], [5.024, 2.518, 21.19], [2.506, 0.001, 21.19], [2.506, 2.518, 21.19]]}}], "notes_on_the_results": {"notes": ["at hole barriers under 0.59 eV the Fermi level is inside r²SCAN's own valence band, whose holes may hold the barrier up"]}, "run_times": ["structure search with the learned potential PET-MAD (128 atoms): 1,233 s on 16 vCPUs (AMD EPYC).", "r²SCAN relaxation in our DFT code (128 atoms): 354 s on 16 vCPUs (Intel Xeon).", "r²SCAN single point in our DFT code (128 atoms): 528 s on 16 vCPUs (Intel Xeon)."]}